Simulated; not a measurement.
{"formula": "Mg2CdO3", "space_group": "P-3m1", "property": "infrared spectrum", "method": {"name": "r²SCAN, from the harmonic vibrations at Γ and the Born charges", "program": "dft", "known_error": "In our tests of r²SCAN on 200 measured infrared and Raman lines of 41 crystals, half of the frequencies were within 1.6% and nine in ten within 7%, soft ones worst, but no intensity was compared with a measurement."}, "notes": ["By symmetry, the optical modes are 2A1g + 2Eg, seen in Raman spectra alone; and 3A2u + 3Eu, seen in infrared spectra alone.", "Only a few kinds of bond are examined in naming a mode's motion, so it may also stretch others.", "The lines are at their harmonic, transverse frequencies. Stability away from Γ wasn't calculated. Intensities are areas, averaged over directions and for a mole of the formula as it's written. A relative one has the largest as 100, and is null where symmetry forbids the line. Brackets give the direction of the field that is absorbed. Only the main shares of the kinetic energy are given.", "The remaining notes are on the crystal's structure and ground state.", "The gap in r²SCAN is typically 20 to 30% too narrow, by our tests."], "values": {"infrared_active_lines": 6, "strongest_line_cm-1": 344, "its_intensity_km_per_mol": 1988, "total_intensity_km_per_mol": 3766, "highest_polar_longitudinal_frequency_cm-1": 647, "lines": [{"frequency_cm-1": 131, "symmetry": "Eu (⊥ c)", "relative_intensity": 3, "raman_active": false, "kinetic_energy": "Cd 44%, Mg 36%, O 20%"}, {"frequency_cm-1": 189, "symmetry": "Eg", "relative_intensity": null, "raman_active": true, "kinetic_energy": "Mg 62%, O 38%"}, {"frequency_cm-1": 265, "symmetry": "A2u (∥ c)", "relative_intensity": 6, "raman_active": false, "kinetic_energy": "Cd 43%, O 37%, Mg 20%"}, {"frequency_cm-1": 322, "symmetry": "Eu (⊥ c)", "relative_intensity": 19, "raman_active": false, "kinetic_energy": "O 96%"}, {"frequency_cm-1": 327, "symmetry": "Eg", "relative_intensity": null, "raman_active": true, "kinetic_energy": "O 62%, Mg 38%", "motion": "stretches Mg–O"}, {"frequency_cm-1": 344, "symmetry": "Eu (⊥ c)", "relative_intensity": 100, "raman_active": false, "kinetic_energy": "O 61%, Mg 39%", "motion": "stretches Mg–O"}, {"frequency_cm-1": 364, "symmetry": "A2u (∥ c)", "relative_intensity": 60, "raman_active": false, "kinetic_energy": "O 50%, Mg 50%", "motion": "stretches Mg–O"}, {"frequency_cm-1": 392, "symmetry": "A1g", "relative_intensity": null, "raman_active": true, "kinetic_energy": "Mg 58%, O 42%"}, {"frequency_cm-1": 564, "symmetry": "A2u (∥ c)", "relative_intensity": 2, "raman_active": false, "kinetic_energy": "O 89%", "motion": "stretches Mg–O"}, {"frequency_cm-1": 600, "symmetry": "A1g", "relative_intensity": null, "raman_active": true, "kinetic_energy": "O 58%, Mg 42%", "motion": "stretches Mg–O"}]}, "structure": {"cell": {"a": 3.08, "c": 7.702}, "sites": [["Mg", "2d", "1/3", "2/3", 0.344], ["Cd", "1a", 0, 0, 0], ["O", "1b", 0, 0, 0.5], ["O", "2d", "1/3", "2/3", 0.8055]], "relaxed_in": "r²SCAN", "starting_structure": "a calculated one from the Open Quantum Materials Database"}, "ground_state": {"method": "r²SCAN", "program": "dft", "energy_above_hull_meV_per_atom": 53, "magnetic_order": "none"}, "notes_on_the_results": {"notes": ["The Born charges, as means over directions and each element's atoms, are 2.14 for Mg, 2.17 for Cd and −2.15 for O."]}, "run_times": {"this_property": ["r²SCAN DFPT Γ-point phonons, permittivity and Born charges with their ground state (6 atoms, 243 k-points, further k-points of its own for the field's response): 14 s on 16 vCPUs (AMD EPYC)."]}}